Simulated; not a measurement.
{"formula": "K2FePt2O6", "space_group": "C2/m", "property": "refractive index and optical absorption", "method": {"name": "r²SCAN+U by independent particles, moved to HSE06's gap, without excitons, local fields, phonons or spin–orbit coupling", "program": "dft", "known_error": "We have no test on magnets, and in our tests on 54 other crystals with direct gaps over 1.2 eV, it missed the refractive index measured below the gap by 3% on average."}, "notes": ["In a magnet one shift for all transitions is crude, and those within an ion's own shell, which colour many such crystals, are missing. If p, d or f levels of Pt form a band edge, spin–orbit coupling mixes them, which can brighten a weak or forbidden transition, though not one that parity forbids, and can shrink the spread between polarisations.", "Spin–orbit coupling, which is left out, widens the band gap by an estimated 0.05 eV, and may move the onsets by as much.", "The onsets share the error of HSE06's gap. In our tests on 44 magnetic insulators of 3d metals, HSE06 missed the measured gap, mostly an edge of absorption, by 0.7 eV on average, and was usually too wide.", "The remaining notes are on the crystal's structure and ground state.", "In our tests on oxides, the gap in r²SCAN with a U missed measured ones by 0.5 eV on average, and was about as often too wide as too narrow.", "r²SCAN+U can choose the wrong magnetic order, or give one to a crystal that really has none."], "caution": "Some of these results are doubtful; see the notes after them.", "values": {"refractive_index_at_long_wavelengths": 2.23, "electronic_permittivity": 4.99, "refractive_index_at_589_nm": 2.36, "refractive_index_at_589_nm_by_polarisation": {"perpendicular to the ab plane": 2.06, "along b": 2.45, "along a": 2.54}, "birefringence_at_long_wavelengths": 0.35, "birefringence_at_589_nm": 0.475, "abbe_number": null, "onset_of_direct_absorption_at_1_per_μm_eV": 1.87, "onset_above_band_gap_eV": 0.16, "onset_of_direct_absorption_at_10_per_μm_eV": 3.28, "direct_absorption_at_589_nm_per_μm": 1.5, "efficiency_of_an_ideal_solar_cell_0.5_μm_thick_by_direct_absorption_percent": 20.8}, "structure": {"cell": {"a": 5.449, "b": 9.471, "c": 6.215, "beta": 106.22}, "sites": [["K", "4g", 0, 0.1631, 0], ["Fe", "2c", 0, 0, 0.5], ["Pt", "4h", 0, 0.3341, 0.5], ["O", "4i", 0.2944, 0, 0.3311], ["O", "8j", 0.2249, 0.1726, 0.6664]], "relaxed_in": "r²SCAN+U (U = 2.5 eV on Fe)", "starting_structure": "a calculated one from the Alexandria database"}, "ground_state": {"method": "r²SCAN+U", "program": "dft", "energy_above_hull_meV_per_atom": 39, "magnetic_order": "antiferromagnetic"}, "notes_on_the_results": {"notes": ["Every transition is moved up by 0.60 eV, which makes the least direct gap 1.73 eV, as in HSE06. That is also its band gap, to within 0.02 eV.", "The transition across r²SCAN+U's least direct gap is forbidden or nearly so: its Kane energy 2|p|²/m is under 0.01 eV. No transition at that point up to 3.0 eV higher has a mean Kane energy of 1 eV.", "Some polarisation reaches 1 per μm at 1.83 eV, and at 2.98 eV all of them do, a spread of 1.15 eV. The first polarisation lies at 6° from a and the last nearly perpendicular to the ab plane, 90° apart. In between, the strongest absorption falls back to 1.1 per μm, at 2.47 eV.", "Up to 9 eV, the mean ε₂, smoothed by 0.1 eV, has 5 peaks, of which the lowest in energy and the most prominent are 0.53 at 2.3 eV, 2.9 at 3.7 eV, 7.1 at 5.5 eV and 7.9 at 6.2 eV.", "Light of 589 nm lies above the direct gap, so the index there is the real part of a complex one, which we haven't tested and which can change fast with the wavelength. The mean index rises by 0.0032 from 656 to 486 nm, for an Abbe number of 426.9, which doesn't count, since the crystal absorbs at or near those wavelengths.", "Sunlight (AM1.5G) offers 22.0 mA/cm² above the band gap of 1.72 eV, of which a film 500 nm thick on a mirror, with no reflection at its front, absorbs 16.0. With only the radiative loss of a perfect absorber with that gap, a film's efficiency would be 20.8%."]}, "run_times": {"this_property": ["HSE06 single point with band energies (22 atoms, 36 k-points, bands at 6 k-points, spin-polarised): 2.4 min on 16 vCPUs (Intel Xeon).", "r²SCAN+U single point with independent-particle optics (22 atoms, 147 k-points, 203 bands, k·p interpolation between the k-points, spin-polarised): 2.4 min on 16 vCPUs (Intel Xeon).", "r²SCAN+U single point with independent-particle optics (22 atoms, 147 k-points, 1 k-point for the optics, 59 empty bands, spin-polarised): 60 s on 16 vCPUs (Intel Xeon).", "Together these used 93 vCPU-minutes."]}}